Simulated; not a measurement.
{"material": "P2₁/c ZrO₂(110) on Fm-3m Ir(100)", "what": "A dielectric film's permittivity, and the inverse capacitance of its ideal interface, calculated in r²SCAN+rVV10", "check_against_measurements": "The interface capacitance from this method failed its check against measurements, so it is only an ideal, abrupt interface's and shouldn't be taken for a real device's. On six measured capacitors it did worse than guessing, being about 60 m²/F too low for two of amorphous Al₂O₃, for which sapphire stood in, and from 7 too low to 9 too high for the others. The permittivities were far better than guessing, but also missed the bars that were set beforehand: the static one through a few crystals with soft modes, and the electronic one narrowly.", "cell": {"method": "Both lattices are from r²SCAN+rVV10 in VASP, and the electrode is strained to fit the film. This is the pair's smallest fit, whose faces needn't be those that would grow. The learned potential PET-MAD, with D3's dispersion, relaxed 32 placings and chose the endings and how the two lie. r²SCAN+rVV10 in our DFT code then relaxed the stack to 0.01 eV/Å, within any symmetry that it nearly had, and with the electrode's last 3 Å held where that potential left it. The DFT runs have no spin. It wasn't searched for unstable modes, and nothing tests whether the two would react.", "film": {"bulk_lattice_lengths_A": [5.141, 5.22, 5.318], "atoms": 144, "thickness_between_outer_atoms_A": 20.3, "plane_at_the_interface_before_relaxing": "4 Zr and 6 O"}, "electrode": {"bulk_lattice_lengths_A": [3.833, 3.833, 3.833], "atoms": 55, "thickness_between_outer_atoms_A": 7.9, "plane_at_the_interface_before_relaxing": "11 Ir", "strain_in_the_plane": "+0.8% and −4.9%"}, "shortest_distance_across": "2.05 Å, from the electrode's Ir to the film's O"}, "definitions": "The permittivity is along the film's normal. For a film of thickness t, 1/C per area is t/(ε ε₀) plus this one interface's inverse capacitance, and a capacitor's other interface adds its own. t counts from where the film would begin if all its atoms had the density of its middle, and each Å by which that plane is moved into the film adds 11.29/ε m²/F. A negative value only means that the film acts thinner than t. The added oxide thickness is the same quantity in Å of SiO₂. The electrode's imperfect screening is included. A small part of that, the Fermi level's rise within its bands, was worked out from its levels outside the program. Here t counts from 1.17 Å above the electrode's highest atom. Our DFT code's own output counts t from the input's dielectric_boundary, midway between the two sides, and lacks that small part, so it prints another value.", "with_relaxed_ions": {"method": "r²SCAN+rVV10, on 3×3 k-points with 0.15 eV of Gaussian smearing. A charged sheet over the film draws in 3×10¹² electrons per cm², and the values come from a straight line through the potential's change in the film. The ions relax in its field, at 0 K, with the film free along its normal and in shear but clamped in its plane. Constant forces cancel those that the first relaxation left.", "program": "Our DFT code (PAW, 500 eV)", "known_error": "The permittivity was a median of 4% from measurements at room temperature, on 39 crystals, but four of the five measured above 30 came out 18 to 110% too high. The inverse capacitance failed its check, and in trials on about 40 stacks a thicker film, a tighter relaxation or an electrode's finer k-mesh moved it by up to 0.8 m²/F, but for one that then fell into another structure.", "warnings": ["Some of these results are doubtful; see the notes after them."], "errors_from_the_lines_bend_and_any_leak_alone": {"permittivity": 0.4, "inverse_capacitance_m2_per_F": 0.1}, "static_permittivity": 21.1, "inverse_interface_capacitance_m2_per_F": 0.2, "added_oxide_thickness_A": 0.1, "notes_on_the_results": {"warnings": ["The gate stack's results may be inaccurate because the permittivity varies by 1.8% near the middle of the film. Use a thicker film of one material."]}}, "with_frozen_ions": {"method": "r²SCAN+rVV10, on 3×3 k-points with 0.15 eV of Gaussian smearing. A charged sheet over the film draws in 3×10¹² electrons per cm², and the values come from a straight line through the potential's change in the film. The ions are frozen.", "program": "Our DFT code (PAW, 500 eV)", "known_error": "The permittivity was 5% too high on average, against 36 measured crystals. This inverse capacitance wasn't compared with measurements. A k-mesh twice as fine moved it by up to 0.3 m²/F on ten electrodes. VASP repeated it within 0.5 on five of the six stacks that had a value in both codes.", "errors_from_the_lines_bend_and_any_leak_alone": {"permittivity": 0.02, "inverse_capacitance_m2_per_F": 0.08}, "electronic_permittivity": 5.0, "inverse_interface_capacitance_m2_per_F": -0.8, "added_oxide_thickness_A": -0.3}, "bulk_crystal": {"method": "The dielectric response of the film's bulk crystal in r²SCAN+rVV10, along the film's normal, at 0 K and in a fixed cell", "program": "our DFT code", "known_error": "Against measurements, the electronic value was 5% too high on average (41 crystals). The static one was a median of 5% off (43), but up to 60% too high where a mode is soft, and over three times too high in rutile.", "pressure_at_this_lattice_GPa": -0.6, "static_permittivity": 21.6, "electronic_permittivity": 5.01}, "structure": {"about": "As relaxed above. The first 144 atoms are the film's.", "cell_in_the_plane_A": [[4.488, 7.28], [-6.149, 7.28]], "symbols": "O O O Zr Zr O O Zr Zr O O O O O O Zr Zr O O Zr Zr O O O O O O Zr Zr O O Zr Zr O O O O O O Zr Zr O O Zr Zr O O O O O O Zr Zr O O Zr Zr O O O O O O Zr Zr O O Zr Zr O O O O O O Zr Zr O O Zr Zr O O O O O O Zr Zr O O Zr Zr O O O O O O Zr Zr O O Zr Zr O O O O O O Zr Zr O O Zr Zr O O O O O O Zr Zr O O Zr Zr O O O O O O Zr Zr O O Zr Zr O O O Ir Ir Ir Ir Ir Ir Ir Ir Ir Ir Ir Ir Ir Ir Ir Ir Ir Ir Ir Ir Ir Ir Ir Ir Ir Ir Ir Ir Ir Ir Ir Ir Ir Ir Ir Ir Ir Ir Ir Ir Ir Ir Ir Ir Ir Ir Ir Ir Ir Ir Ir Ir Ir Ir Ir", "positions_A": "-3.38 7.64 36.06; 0.24 0.45 36.01; -3.11 10.66 35.92; 0.59 6.04 35.70; -4.63 9.39 35.57; 0.44 3.95 35.74; -1.88 13.02 34.54; -2.05 7.55 34.45; -2.05 10.97 34.29; 1.63 6.14 34.06; 0.05 2.00 33.98; -3.45 9.19 33.87; -3.24 11.39 32.52; 0.26 4.20 32.44; 3.24 7.13 32.35; 1.45 2.43 32.20; 1.54 5.86 32.00; -4.73 7.67 31.81; -1.12 9.43 31.00; -2.01 11.25 30.75; -1.15 7.42 30.56; -3.78 10.04 30.42; 0.10 5.65 30.31; 2.76 5.69 30.27; -2.42 7.87 28.88; -5.07 7.94 28.82; -2.01 10.81 28.72; 1.47 6.16 28.59; -3.78 9.61 28.41; 1.48 4.15 28.10; -0.31 5.89 27.41; -1.18 7.72 27.10; -0.30 3.89 26.91; 2.35 6.53 26.79; 0.94 2.11 26.69; -2.55 9.44 26.63; -2.42 11.62 25.25; 1.08 4.40 25.19; -1.16 7.25 25.08; -3.84 9.90 24.97; 2.37 6.07 24.78; -3.82 7.91 24.46; 0.51 2.35 23.79; -0.35 4.18 23.46; -5.61 7.63 23.27; -2.98 10.29 23.15; 0.94 5.86 23.05; 3.60 5.91 22.99; -1.59 8.10 21.61; -4.25 8.15 21.56; -0.32 3.70 21.46; 2.30 6.37 21.34; -2.95 9.82 21.15; 2.34 4.38 20.81; 0.49 6.09 20.19; -5.68 7.94 19.85; 0.54 4.11 19.64; 3.13 6.79 19.50; -4.37 9.59 19.43; -1.71 9.67 19.36; -1.60 11.83 17.98; 1.90 4.64 17.94; -5.64 7.36 17.87; -3.02 10.14 17.71; 3.21 6.27 17.49; -3.00 8.16 17.19; 1.22 2.56 16.67; 0.46 4.40 16.20; -4.80 7.85 16.12; -2.18 10.49 15.85; 1.77 6.02 15.84; -1.68 13.32 15.76; 1.93 7.64 36.06; -0.59 7.73 36.01; -2.28 3.38 35.92; -4.72 6.04 35.70; 0.69 9.39 35.57; -0.39 11.23 35.74; -1.05 5.74 34.54; 3.26 7.55 34.45; -1.22 3.69 34.29; -3.69 6.13 34.06; -0.78 9.28 33.98; 1.86 9.19 33.87; -2.41 4.11 32.52; -0.57 11.48 32.44; -2.08 7.13 32.35; 0.62 9.71 32.20; -3.78 5.86 32.00; 0.59 7.67 31.81; -0.29 2.15 31.00; -1.18 3.97 30.75; 4.17 7.42 30.56; 1.54 10.04 30.42; -0.73 12.93 30.31; -2.56 5.69 30.27; 2.90 7.87 28.88; 0.24 7.94 28.82; -1.18 3.53 28.72; -3.85 6.16 28.59; 1.53 9.60 28.41; 0.65 11.43 28.10; -1.14 13.17 27.41; -0.35 0.44 27.10; -1.13 11.17 26.91; -2.97 6.53 26.78; 0.11 9.39 26.68; -1.72 2.16 26.63; -1.58 4.34 25.24; 0.25 11.68 25.19; 4.15 7.25 25.09; 1.47 9.90 24.97; -2.95 6.07 24.77; 1.50 7.91 24.45; -0.32 9.63 23.79; -1.18 11.47 23.46; -0.30 7.64 23.27; -2.15 3.01 23.15; -4.38 5.85 23.05; -1.72 5.91 22.99; 3.73 8.09 21.61; 1.07 8.16 21.55; -1.15 10.99 21.46; -3.01 6.38 21.32; -2.12 2.55 21.14; -2.98 4.39 20.80; -4.83 6.09 20.19; -0.35 7.94 19.83; -0.29 11.39 19.64; -2.16 6.78 19.49; 0.97 9.62 19.41; -0.88 2.39 19.35; -0.75 4.59 18.00; -3.43 4.68 17.91; -0.29 7.47 17.85; -2.18 2.90 17.70; -2.10 6.32 17.46; 2.45 8.19 17.07; 0.49 9.84 16.67; -0.35 11.65 16.21; 0.64 7.88 16.04; -1.46 3.63 15.82; -3.55 6.13 15.78; -0.78 6.30 15.76; 0.59 11.85 6.00; -0.99 10.86 7.87; 0.59 11.85 9.83; -1.01 10.89 11.80; 0.58 11.80 13.59; -1.90 12.51 6.00; -3.48 11.52 7.87; -1.90 12.52 9.82; -3.46 11.56 11.84; -1.86 12.61 13.74; 2.42 8.54 6.00; 0.84 7.55 7.87; 2.41 8.54 9.84; 0.82 7.52 11.81; 2.41 8.53 13.60; -0.07 9.20 6.00; -1.65 8.21 7.87; -0.08 9.20 9.85; -1.67 8.19 11.84; -0.06 9.19 13.63; -2.56 9.87 6.00; -4.15 8.88 7.87; -2.56 9.87 9.86; -4.10 8.89 11.83; -2.54 9.89 13.86; 1.76 5.90 6.00; 0.17 4.91 7.87; 1.75 5.88 9.84; 0.17 4.90 11.85; 1.78 5.91 13.75; -0.74 6.56 6.00; -2.32 5.57 7.87; -0.74 6.57 9.83; -2.30 5.55 11.79; -0.78 6.56 13.73; -3.23 7.22 6.00; -4.81 6.23 7.87; -3.23 7.21 9.84; -4.81 6.23 11.79; -3.26 7.23 13.73; 1.09 3.25 6.00; -0.49 2.26 7.87; 1.10 3.26 9.85; -0.48 2.30 11.76; 1.10 3.26 13.64; -1.40 3.91 6.00; 1.50 10.20 7.87; -1.40 3.93 9.83; 1.51 10.20 11.77; -1.44 3.82 13.78; -5.72 7.88 6.00; 3.33 6.89 7.87; -5.72 7.89 9.83; 3.31 6.88 11.77; 0.41 0.66 13.57"}, "run_times": ["structure search with the learned potential PET-MAD and D3 (199 atoms): 379 s on 16 vCPUs (AMD EPYC).", "r²SCAN+rVV10 relaxation of the stack in our DFT code (199 atoms): 418 s on 32 vCPUs (AMD EPYC).", "r²SCAN+rVV10 gating of the stack with frozen ions in our DFT code (199 atoms): 735 s on 32 vCPUs (AMD EPYC).", "r²SCAN+rVV10 gating of the stack with relaxed ions in our DFT code (199 atoms): 2,762 s on 60 vCPUs (Intel Xeon).", "r²SCAN+rVV10 dielectric response of the bulk crystal in our DFT code (12 atoms): 55 s on 16 vCPUs (AMD EPYC)."]}